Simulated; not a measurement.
{"formula": "C5H6N2O4", "space_group": "C2/c", "property": "orbital make-up of the electronic states", "method": {"name": "r²SCAN+rVV10, with Löwdin's projections of the states", "program": "our DFT code", "known_error": "In our tests on 61 crystals, our DFT code and VASP agreed within 0.05 eV on a centre and 1 point on a share nine times in ten, but another choice of orbitals often changes a share by 10 to 60% of itself, and typically moves a centre by 0.1 eV, or by 0.3 for an early metal's d and 0.7 for a metal's p."}, "notes": ["Our DFT code projects the states on free atoms' orbitals, made orthogonal by Löwdin's method, and our own script averages over energy, so counts and shares are approximate.", "A shell's centre is the mean energy of the middle 80% of its filled states, over all its element's atoms, and its marks are the means around their 10% and 90% points. Its count includes its share of the bonds, so a formally empty shell has one too.", "What a shell has below the lowest energy that is counted, as in the 2s bands of N, O and F, is left out, so its count can be short.", "Energies are from the valence-band top, and states are counted down to −12 eV. A shell may have gaps between its marks, so its centre is a mean and needn't be a level. Weight in a distant band can pull a mark far out, and the centre too.", "The shares of the highest filled and the lowest empty state are means over any states that are degenerate with them. Those within 0.3 eV can differ, since a flatter band nearby can outweigh that state.", "The rest of the states lies in shells that aren't named, such as most elements' outer s, or in no orbital, as between the atoms.", "The remaining notes are on the crystal's structure and ground state.", "In a crystal of molecules, the gap in r²SCAN+rVV10 was typically 35 to 45% narrower than by G₀W₀ in our tests."], "values": {"filled_shells": {"C 2p": {"electrons_per_atom": 2.9, "centre_eV": -3.54, "lower_mark_eV": -8.7, "upper_mark_eV": -0.4}, "H 1s": {"electrons_per_atom": 0.7, "centre_eV": -5.01, "lower_mark_eV": -8.8, "upper_mark_eV": -1.5}, "O 2p": {"electrons_per_atom": 4.4, "centre_eV": -2.54, "lower_mark_eV": -7.5, "upper_mark_eV": -0.2}, "N 2p": {"electrons_per_atom": 2.0, "centre_eV": -6.96, "lower_mark_eV": -9.6, "upper_mark_eV": -5.2}}, "shares_within_0.3_eV_of_the_valence_band_top_percent": {"O 2p": 73, "C 2p": 24, "H 1s": 2, "N 2p": 1, "the rest": 1}, "shares_within_0.3_eV_of_the_conduction_band_bottom_percent": {"O 2p": 53, "N 2p": 35, "C 2p": 8, "H 1s": 1, "the rest": 3}, "shares_of_the_highest_filled_state_percent": {"O 2p": 65, "C 2p": 32, "H 1s": 2, "the rest": 1}, "shares_of_the_lowest_empty_state_percent": {"O 2p": 50, "N 2p": 35, "C 2p": 8, "H 1s": 3, "the rest": 4}}, "structure": {"cell": {"a": 11.194, "b": 5.846, "c": 9.789, "beta": 105.45}, "sites": [["C", "4e", 0, 0.1409, 0.25], ["C", "8f", 0.0252, 0.0754, 0.8302], ["C", "8f", 0.0653, 0.3551, 0.2398], ["H", "8f", 0.0371, 0.1221, 0.6067], ["H", "8f", 0.1224, 0.115, 0.8744], ["H", "8f", 0.0806, 0.4119, 0.1408], ["O", "8f", 0.1485, 0.4056, 0.4811], ["O", "8f", 0.2523, 0.4722, 0.8378], ["N", "8f", 0.1626, 0.4348, 0.3624]], "relaxed_in": "r²SCAN+rVV10", "starting_structure": "a measured one from the Crystallography Open Database"}, "ground_state": {"method": "r²SCAN+rVV10", "program": "our DFT code", "energy_above_hull_meV_per_atom": 679, "magnetic_order": "none"}, "notes_on_the_results": {"notes": ["The remaining notes are on the crystal's structure and ground state.", "Its volume ends 9% smaller than in the measured structure from which it began. The calculation leaves out thermal and zero-point expansion.", "Another structure of this formula, a measured one (COD 2014996) in space group Pnma, made of separate C₅H₆O₄N₂ molecules whose atoms are bonded differently, lies 516 meV per atom below the crystal."]}, "run_times": {"this_property": ["Our DFT code, r²SCAN+rVV10 single point with density of states (34 atoms, 75 k-points, 726-point k-mesh for the density of states): 29 s on 16 vCPUs (AMD EPYC)."]}}